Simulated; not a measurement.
{"step": "Al–O + H₂O → Al–OH + H–O", "site": "one of the stack's own Al–O bonds", "place": "1.0 Å into the amorphous Al₂O₃ from interface 1, the upper As-terminated (001) face of In₀.₅Ga₀.₅As under Al₂O₃", "stack": "Al₂O₃ on As-terminated In₀.₅Ga₀.₅As(001)", "series": ["the reactions of one bond (at Al171–O246, one of the stack's own Al–O bonds) in a stack of Al₂O₃ on As-terminated In₀.₅Ga₀.₅As(001), by the reagent"], "model": "The clean cell has 247 atoms and is 11.8 × 11.7 Å in the plane. It repeats 20 Å of In₀.₅Ga₀.₅As and 12 Å of amorphous Al₂O₃, with no vacuum. The cell is a periodic stack of 20 Å of In₀.₅Ga₀.₅As(001), at its own r²SCAN lattice in the plane, and 12 Å of amorphous Al₂O₃, of about 3.2 g/cm³. The alloy is ordered, with In and Ga in alternate planes that are normal to the interface. The channel's two faces have 13 As–Al and 4 As–H bonds, and 4 As–As between their own atoms. The film has just enough oxygen to close every shell. The learned potentials NEP89 and PET-MAD melted the film and cooled it over about 110 ps, with restraints that kept the faces' chosen bonds, the layers and a small dipole, and kept it from crystallising. It was chosen from several such quenches for a clean gap and a weak field in the channel, in r²SCAN. r²SCAN made and undid 12 defects in it, to let it settle, and relaxed its atoms and its period. A real interface has many local structures, and this is only one model. Its faces' As was allowed to bond to the film's metal but not to O, which sets a large dipole. Seven As atoms there are threefold. In HSE06 the film's bands, and probably its defects' levels with them, lie 1.7 eV lower against the channel than on a cation-terminated (001) face, and the barrier for electrons is 1.1 eV in place of 2.8. Measured barriers are nearer the latter.", "method": "Plane-wave PAW DFT in our DFT code, with waves that fade out about a cutoff of 510 eV and end at 561, the one k-point (¼, ¼, ¼) and 0.01 eV of Gaussian smearing. A model of springs sketched routes for this step, with its possible partners and the sides from which they meet. A learned potential followed those, and proposed 3 routes. The meta-GGA r²SCAN took a single point at each one's top, and relaxed the ends of each, with all atoms free in a fixed lattice. It ran a climbing-image nudged elastic band of five inner images on 3 of them, and the one with about the lowest top is given, with a preference for the named bonds and for low ends. The screened hybrid HSE06 then relaxed that route's ends and band again. The values in the double range-separated hybrid HISS are single points on HSE06's structures. The values in r²SCAN+rVV10 and the GGA RPBE are single points on r²SCAN's structures. The periodic images of each stage's fitted dipole are removed by this study's own model of layered dielectrics. Every functional's start, top and end were solved with a search for lower electronic states. This is one step at one site of one model, and another mechanism can be lower. The energies have no vibrations, tunnelling or temperature.", "known_errors": "Against 10 measured activation energies of H₂'s reaction with dangling bonds and of the H's loss, with zero-point terms, HSE06 was 0.35 eV off on average (16% of their size). That missed our marks, but beat predicting no change between like cases. The others' mean misses were: HISS 0.36 eV (17%), r²SCAN 0.39 eV (18%). At the Si and Ge of a channel, its barriers counted from H₂ in the gas were on average 0.33 eV too low (21%), and its energies to free an H atom 0.48 eV too high (18%). Some of the measured barriers count from H₂ dissolved in the oxide, which could move that first error by 0.1 eV (6%) either way. Those are all in Si, SiGe, SiC or SiO₂, and no other material's, passivant's or step's energy was checked. In 162 cases drawn at random, a wider search from another seed found a top over 0.1 eV lower in r²SCAN for 11, by up to 1.05 eV (65% of its barrier). In 124 cases, VASP's r²SCAN barrier on the same structures differed by 0.01 eV on average (0.9%).", "notes": ["In HSE06 and r²SCAN no part of the molecule ends on the bond's own Al171.", "In r²SCAN another route's start, with the reactants placed otherwise, lies 0.72 eV under this one's, so the barrier from there is that much higher."], "conventions": "The reaction energy is the end's less the start's. Each is this route's own local minimum, with the reactants or the products side by side, and their lowest form can lie well under it. Atoms keep their numbers in the clean stack, but for added ones and the site's own H, which follow those, and z runs across the layers. Each near atom is given in one periodic image, so a bond may cross the cell's edge. An IAO charge is an atom's charge in our DFT code's intrinsic atomic orbitals.", "bonds_in_HSE06": {"broken": ["Al171–O246", "O191–Al210", "O248–H250"], "formed": ["Al157–O191", "Al210–O248", "O246–H250"]}, "barrier_eV": {"HSE06": 1.0, "HISS": 1.09, "r²SCAN": 1.0, "r²SCAN+rVV10": 0.99, "RPBE": 0.89}, "reverse_barrier_eV": {"HSE06": 2.69, "HISS": 2.9, "r²SCAN": 2.72, "r²SCAN+rVV10": 2.72, "RPBE": 2.46}, "reaction_energy_eV": {"HSE06": -1.69, "HISS": -1.81, "r²SCAN": -1.72, "r²SCAN+rVV10": -1.73, "RPBE": -1.58}, "eV over the neutral site alone and H₂O in the gas": {"start": {"HSE06": 0.53, "HISS": 0.47, "r²SCAN": 0.32, "r²SCAN+rVV10": 0.11, "RPBE": 1.15}, "top": {"HSE06": 1.53, "HISS": 1.56, "r²SCAN": 1.32, "r²SCAN+rVV10": 1.09, "RPBE": 2.03}, "end": {"HSE06": -1.16, "HISS": -1.34, "r²SCAN": -1.39, "r²SCAN+rVV10": -1.62, "RPBE": -0.43}}, "agreement_of_the_functionals": {"spread_of_the_barrier": "0.20 eV, or 20% of HSE06's barrier", "all_give_the_reaction_energy_one_sign": true}, "paths": {"HSE06": {"distance_along_it_angstrom": [0.0, 1.82, 3.34, 5.15, 6.81, 8.96, 11.12], "uncorrected_energy_eV": [0.0, 0.19, 0.28, 1.0, 0.62, 0.17, -1.69], "lengths_angstrom": {"Al157–O191": [2.82, 3.03, 3.04, 3.02, 2.69, 1.92, 1.89], "Al171–O246": [1.96, 1.94, 1.94, 2.07, 2.48, 2.51, 2.77], "Al171–O248": [2.94, 2.82, 2.9, 2.87, 2.78, 2.76, 3.4], "O191–Al210": [1.8, 1.8, 1.81, 1.83, 1.85, 1.98, 2.76], "Al210–O248": [3.69, 4.16, 4.34, 4.53, 3.89, 2.75, 1.81], "O246–H250": [3.44, 2.99, 2.41, 1.13, 0.97, 0.97, 0.97], "O248–H250": [0.97, 0.97, 0.98, 1.27, 2.61, 3.41, 4.45]}}, "r²SCAN": {"distance_along_it_angstrom": [0.0, 1.82, 3.55, 5.14, 7.09, 9.24, 11.16], "uncorrected_energy_eV": [0.0, 0.18, 0.31, 1.0, 0.58, -0.1, -1.72], "lengths_angstrom": {"Al157–O191": [2.78, 3.02, 3.05, 3.01, 2.48, 1.88, 1.89], "Al171–O246": [1.97, 1.95, 1.94, 2.1, 2.51, 2.55, 2.76], "Al171–O248": [2.96, 2.82, 2.91, 2.88, 2.73, 2.8, 3.42], "O191–Al210": [1.81, 1.81, 1.81, 1.84, 1.88, 2.0, 2.73], "Al210–O248": [3.66, 4.15, 4.39, 4.53, 3.7, 2.44, 1.81], "O246–H250": [3.45, 3.04, 2.35, 1.14, 0.98, 0.98, 0.97], "O248–H250": [0.97, 0.97, 0.98, 1.27, 2.81, 3.56, 4.45]}}}, "hydrogen's_vibrations_in_r²SCAN": {"moving_atoms_with_all_others_held": ["H250"], "harmonic_modes_per_cm": {"start": [421, 1099, 3432], "top": ["750i", 1164, 1815], "end": [493, 967, 3449]}, "zero_point_energy_to_add_eV": {"barrier": {"H": -0.122, "D": -0.087}, "reverse_barrier": {"H": -0.12, "D": -0.085}, "reaction_energy": {"H": -0.003, "D": -0.002}}}, "rates": {"about": "Estimates as (kT/h) exp(−barrier/kT), with any zero-point term above, and with no entropy or tunnelling. They are for atoms that already lie as at that end, so the supply of a reactant isn't in them. A barrier under 0.15 eV has none, nor has a path with no top between its ends, or an end that is held or that lies over a dip. The isotope ratio is from the harmonic partition functions of the modes above. An error of 0.1 eV is a factor of 18 at 125 °C, and of 6 at 400 °C.", "forward at 125 °C": {"log10_per_second": {"HSE06": 1.8, "HISS": 0.7, "r²SCAN": 1.8, "r²SCAN+rVV10": 1.9, "RPBE": 3.2}, "spread_in_decades": 2.5, "rate_over_that_with_D_for_every_moving_H": 3.4}, "forward at 400 °C": {"log10_per_second": {"HSE06": 6.6, "HISS": 5.9, "r²SCAN": 6.6, "r²SCAN+rVV10": 6.6, "RPBE": 7.4}, "spread_in_decades": 1.5, "rate_over_that_with_D_for_every_moving_H": 2.3}, "reverse at 125 °C": {"log10_per_second": {"HSE06": -19.6, "HISS": -22.3, "r²SCAN": -20.0, "r²SCAN+rVV10": -20.0, "RPBE": -16.7}, "spread_in_decades": 5.6, "rate_over_that_with_D_for_every_moving_H": 3.3}, "reverse at 400 °C": {"log10_per_second": {"HSE06": -6.1, "HISS": -7.7, "r²SCAN": -6.3, "r²SCAN+rVV10": -6.3, "RPBE": -4.4}, "spread_in_decades": 3.3, "rate_over_that_with_D_for_every_moving_H": 2.2}}, "electrons_in_HSE06": {"gap of In₀.₅Ga₀.₅As, eV": 0.52, "start": {"iao_charges": {"O248": -0.65, "H249": 0.36, "H250": 0.39, "Al171": 1.11, "O246": -0.93}}, "top": {"iao_charges": {"O248": -0.79, "H249": 0.38, "H250": 0.39, "Al171": 1.1, "O246": -0.84}}, "end": {"iao_charges": {"O248": -0.77, "H249": 0.4, "H250": 0.39, "Al171": 1.08, "O246": -0.77}}}, "ends_in_HSE06": {"start": [{"atom": "O248", "bonds_angstrom": {"H250": 0.969, "H249": 0.991, "Al114": 1.896}, "bond_angles_degrees": [109.4, 122.0, 126.2]}, {"atom": "H249", "bonds_angstrom": {"O248": 0.991}}, {"atom": "H250", "bonds_angstrom": {"O248": 0.969}}, {"atom": "Al171", "bonds_angstrom": {"O145": 1.797, "O151": 1.875, "O191": 1.912, "O246": 1.959, "As103": 2.461}}, {"atom": "O246", "bonds_angstrom": {"Al180": 1.754, "Al114": 1.782, "Al171": 1.959}, "bond_angles_degrees": [92.7, 93.9, 137.9]}], "end": [{"atom": "O248", "bonds_angstrom": {"H249": 0.966, "Al210": 1.806, "Al114": 1.925}, "bond_angles_degrees": [117.3, 120.6, 121.9]}, {"atom": "H249", "bonds_angstrom": {"O248": 0.966}}, {"atom": "H250", "bonds_angstrom": {"O246": 0.969}}, {"atom": "Al171", "bonds_angstrom": {"O145": 1.733, "O191": 1.764, "O151": 1.786, "As103": 2.441}, "bond_angles_degrees": [91.2, 99.5, 111.3, 113.9, 119.3, 122.6]}, {"atom": "O246", "bonds_angstrom": {"H250": 0.969, "Al180": 1.837, "Al114": 1.973}, "bond_angles_degrees": [115.3, 118.7, 124.4]}]}, "near_atoms_in_HSE06_angstrom": {"start": {"H250": [2.38, 0.7, -1.16], "O246": [-0.19, 0.12, 1.05], "O248": [2.13, 1.08, -0.3], "H249": [2.45, 2.01, -0.24], "Al114": [1.59, -0.01, 1.15], "Al171": [-0.18, 2.08, 1.22], "As103": [-0.52, 2.24, -1.22], "Al180": [-1.57, -0.04, 2.12], "In95": [-1.5, -0.06, -2.15], "O191": [1.56, 1.74, 1.92], "O151": [-1.63, 1.72, 2.35], "O132": [1.73, -0.81, 2.79], "As98": [-2.47, -2.29, -1.0], "As102": [3.0, -1.62, -0.55], "O148": [-0.93, -3.0, 1.95], "O128": [-3.22, -0.64, 1.81], "O154": [-0.77, -0.66, 3.64], "O145": [-0.15, 3.86, 1.46], "Ga96": [1.67, 3.05, -2.57], "Al157": [0.93, 0.11, 4.14], "Al210": [2.74, 2.48, 3.06], "As88": [2.91, 1.27, -3.84], "O168": [2.3, 1.33, 4.35], "In91": [4.51, -0.19, -2.27], "As104": [3.59, 3.72, -0.98], "Al225": [1.27, 4.87, 1.81], "Al117": [-1.43, 5.06, 1.92], "O229": [5.2, 0.58, 2.85], "As99": [5.49, 2.12, -1.33], "H105": [5.8, 1.93, 0.14], "O217": [4.47, 3.08, 3.15]}, "top, those over 0.1 Å from the start": {"H250": [0.0, 0.0, 0.0], "O246": [-0.25, 0.03, 1.11], "O248": [1.04, 0.26, -0.67], "H249": [1.32, -0.2, -1.46], "Al114": [1.72, -0.08, 1.05], "As103": [-0.65, 2.26, -1.18], "Al180": [-1.61, -0.03, 2.22], "In95": [-1.65, -0.01, -2.24], "O191": [1.69, 1.67, 1.66], "As102": [3.2, -1.55, -0.5], "Ga96": [1.66, 2.98, -2.38], "Al210": [2.8, 2.44, 2.9], "O168": [2.25, 1.36, 4.23], "In91": [4.5, -0.07, -2.24], "As104": [3.56, 3.66, -0.81]}, "end, those over 0.1 Å from the start": {"H250": [-0.64, -1.14, 0.25], "O246": [-0.38, -0.5, 0.92], "O248": [2.81, 1.42, 1.41], "H249": [3.43, 1.59, 0.69], "Al114": [1.48, 0.03, 1.3], "Al171": [-0.49, 2.24, 1.28], "As103": [-0.46, 2.06, -1.15], "Al180": [-1.69, -0.06, 2.14], "In95": [-1.58, -0.11, -2.27], "O191": [0.55, 1.27, 2.32], "O151": [-1.94, 1.71, 2.18], "O132": [1.66, -0.88, 2.83], "As102": [2.84, -1.3, -0.5], "O128": [-3.32, -0.68, 1.81], "O154": [-0.91, -0.65, 3.64], "Ga96": [1.74, 2.92, -2.44], "Al157": [0.8, 0.31, 3.93], "Al210": [3.01, 2.38, 2.93], "O168": [2.38, 1.35, 4.23], "In91": [4.43, -0.1, -2.26], "As104": [3.62, 3.66, -0.9], "Al117": [-1.38, 5.13, 2.01], "O217": [4.62, 3.15, 3.12]}}, "other_routes_in_r²SCAN": ["Its top lies 0.03 eV over the given one's.", "Its top lies 0.12 eV over the given one's."], "run_times": ["r²SCAN relaxation in our DFT code (247 atoms): 162 s on 16 vCPUs (AMD EPYC).", "r²SCAN single point with a search for lower states in our DFT code, 4 runs (247 to 250 atoms): 108 to 226 s each on 32 vCPUs (AMD EPYC).", "sketches of the reaction's routes from a model of springs: 3 s on 2 vCPUs (Intel Xeon).", "searches for saddles and their ends with a learned potential, and not DFT (250 atoms): 49 s on one shared H100.", "r²SCAN single point in our DFT code, 3 runs (250 atoms): 117 to 325 s each on 16 vCPUs (Intel Xeon).", "r²SCAN relaxation of a reaction's end in our DFT code, 6 runs (250 atoms): 169 to 603 s each on 16 vCPUs (AMD EPYC, Intel Xeon).", "r²SCAN elastic band in our DFT code, 3 runs (250 atoms): 971 to 1,301 s each on 32 vCPUs (AMD EPYC).", "HSE06 relaxation in our DFT code (247 atoms): 280 s on 32 vCPUs (AMD EPYC).", "HSE06 single point with a search for lower states in our DFT code (247 atoms): 54 s on one H200.", "HSE06 relaxation of a reaction's end in our DFT code, 2 runs (250 atoms): 21 to 26 s each on one H100.", "HSE06 elastic band in our DFT code (250 atoms): 193 s on one H100.", "HSE06 single point with a search for lower states in our DFT code, 3 runs (250 atoms): 54 to 55 s each on one H100.", "HISS single point with a search for lower states in our DFT code, 3 runs (250 atoms): 68 to 80 s each on one H100.", "HISS single point with a search for lower states in our DFT code (247 atoms): 81 s on one H200.", "RPBE single point with a search for lower states in our DFT code, 4 runs (247 to 250 atoms): 78 to 347 s each on 32 vCPUs (AMD EPYC, Intel Xeon).", "r²SCAN+rVV10 single point with a search for lower states in our DFT code, 4 runs (247 to 250 atoms): 88 to 149 s each on 32 vCPUs (AMD EPYC, Intel Xeon).", "r²SCAN displacements of hydrogen in our DFT code, 3 runs (250 atoms): 256 to 555 s each on 16 vCPUs (AMD EPYC, Intel Xeon)."]}